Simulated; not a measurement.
{"formula": "SiTe2", "space_group": "I-42d", "property": "large polarons", "method": {"name": "r²SCAN+rVV10, by Fröhlich's model and Feynman's solution of it, from the band masses, the Born charges and the vibrations at Γ, with the response to a field in r²SCAN", "program": "dft", "known_error": "In our tests on six simple semiconductors and halides, the electrons' coupling lay within 20% of the value that follows from measurements in five (listed by Devreese, arXiv:cond-mat/0004497) and was half of it in CuCl (whose measured phonon we took from memory), and holes, edges of d or f bands and compounds of Pb, Bi or Po weren't tested."}, "notes": ["Spin–orbit coupling is left out. Where an edge is made of the levels of Te, other than s levels, it can change that carrier's mass severalfold, and the other values change with the mass.", "Masses are in electron masses, at the polar phonons' energy from each band edge, and α is the Fröhlich coupling. The model leaves out short-range forces, which can trap a carrier whatever its α.", "Here k is in the reciprocal vectors of the cell that is given.", "The remaining notes are on the crystal's structure and ground state.", "Without spin–orbit coupling, a narrow gap in r²SCAN+rVV10 of a compound of Sb, Te, Hg or Tl can be too wide as well as too narrow.", "With spin–orbit coupling a gap in r²SCAN+rVV10 is usually too narrow, so it needn't be nearer the real one than the gap without."], "caution": "Some of these results are doubtful; see the notes after them.", "structure": {"cell": {"a": 6.337, "c": 9.912}, "sites": [["Si", "4a", 0, 0, 0], ["Te", "8d", 0.2403, 0.25, 0.125]], "relaxed_in": "r²SCAN+rVV10", "starting_structure": "a calculated one from the Open Quantum Materials Database"}, "values": {"electron_frohlich_coupling": 0.371, "electron_polaron_binding_meV": 9.3, "electron_polaron_mass_m_e": 0.5, "hole_frohlich_coupling": 0.381, "hole_polaron_binding_meV": 9.5, "hole_polaron_mass_m_e": 0.47, "mean_longitudinal_polar_phonon_meV": 25}, "ground_state": {"method": "r²SCAN+rVV10", "program": "dft", "energy_above_hull_meV_per_atom": 3, "magnetic_order": "none"}, "notes_on_the_results": {"notes": ["ε∞ is 8.14 and ε₀ is 9.98, and 1/ε∞ − 1/ε₀, as a mean over directions, is 0.0227. The longitudinal polar modes that screen most lie between 6 and 48 meV. One mean stands for them only roughly.", "Electrons, at a point near k = (0, 0, 0.9): the conductivity mass is 0.47, and α uses ⟨√m⟩² = 0.42. Summed over the polar modes, α is 0.37, and with a mean phonon of 25 meV the length √(ħ/2mω) is 19.1 Å. The polaron is bound by 9.3 meV, and its mass is 0.50.", "Holes, at Γ: the conductivity mass is 0.44, and α uses ⟨√m⟩² = 0.44. Summed over the polar modes, α is 0.38, and with a mean phonon of 25 meV the length √(ħ/2mω) is 18.6 Å. The polaron is bound by 9.5 meV, and its mass is 0.47.", "Each band within 0.12 eV of an edge is calculated out to 0.4 Å⁻¹ from it, and interpolated smoothly between the calculated directions. The conductivity mass is from the carriers' mean squared speed in those bands, by Boltzmann's weights. Their kT is set to two fifths of the phonons' energy, so that a parabolic band's current would be carried at that energy.", "For the coupling and the range of masses, a band is taken as a parabola in each direction, which understates α and the polaron's mass where it flattens further out. Where it doesn't reach the phonons' energy, the parabola is fitted where it comes nearest to that, and is rough. In the coupling, a split-off band counts by its Boltzmann factor at 300 K, or is left out if it's over 0.04 eV away and flat in some direction. A polaron's mass is the conductivity mass times the factor that Feynman's whole solution gives for the ellipsoid that best fits its band.", "With so narrow a calculated gap, ε∞ and a light band's mass can be far off, and the polarons' values with them."]}, "run_times": {"this_property": ["r²SCAN+rVV10 finite-difference Γ-point phonons with their ground state (6 atoms, 75 k-points): 21 s on 16 vCPUs (AMD EPYC).", "r²SCAN DFPT permittivity and Born charges with their ground state (6 atoms, 75 k-points, further k-points of its own for the field's response): 46 s on 4 vCPUs (AMD EPYC).", "r²SCAN+rVV10 single point with band energies, 4 runs (6 atoms, 75 k-points): from 6 s (bands at 1 k-point) to 13 s (bands at 49 k-points) on 4 vCPUs (AMD EPYC), summing to 38 s.", "Together these used 11 vCPU-minutes."]}}